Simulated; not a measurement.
{"formula": "Ce2PBr2", "space_group": "P-3m1", "property": "band gap", "method": {"name": "HSE06, without phonons or spin–orbit coupling", "program": "dft", "known_error": "In our tests HSE06 left no gap in two magnets that are measured to have one of about 1 eV or more."}, "notes": ["The calculation keeps the crystal's symmetry, so it could miss a gap that needs orbitals or charges to order, or atoms to pair.", "The remaining notes are on the crystal's structure and ground state.", "r²SCAN leaves the 4f electron of trivalent Ce at the Fermi level, which can make an insulator a metal. A partly filled 4f shell has several states in r²SCAN, and a calculation can end in one that is up to 0.1 eV per atom above the lowest.", "Without a U, r²SCAN+rVV10 can turn an insulating oxide or halide with moments into a metal.", "r²SCAN+rVV10 can give a metal moments that are too large, or that the real one lacks, and can choose the wrong order."], "caution": "Some of these results are doubtful; see the notes after them.", "values": {"band_gap_eV": 0.0}, "structure": {"cell": {"a": 4.188, "c": 9.991}, "sites": [["Ce", "2d", "1/3", "2/3", 0.1617], ["P", "1a", 0, 0, 0], ["Br", "2d", "1/3", "2/3", 0.6532]], "relaxed_in": "r²SCAN+rVV10", "starting_structure": "a calculated one, made by putting other elements into a structure from the Materials Project or the Crystallography Open Database and relaxing it with the learned potential PET-OMat"}, "ground_state": {"method": "r²SCAN+rVV10", "program": "dft", "energy_above_hull_meV_per_atom": 0, "band_gap_eV": 0.0, "magnetic_order": "ferromagnetic", "kind_of_order_is_decided_in_this_method": false}, "notes_on_the_results": {"notes": ["Neither spin has a gap at the Fermi level in HSE06.", "HSE06's state is the lower of two that were found with the d or f orbitals filled differently, by 383 meV per atom.", "The remaining notes are on the crystal's structure and ground state.", "The magnetic order is undecided, since the lowest states are too close to rank with confidence."]}, "run_times": {"this_property": ["HSE06 single point with band energies, 2 runs (5 atoms, 144 k-points, bands at 4 k-points, spin-polarised): 79 s to 7.3 min each on 16 vCPUs.", "PBEsol+U single point, 6 runs (5 atoms, 36 k-points, spin-polarised): 13 s to 3.2 min each on 4 vCPUs (Intel Xeon), summing to 9.3 min.", "PBEsol+U search for the lowest filling of the orbitals (5 atoms, 36 k-points, spin-polarised, light settings): 21 s on 4 vCPUs (Intel Xeon).", "Together these used 3.0 vCPU-hours."]}}